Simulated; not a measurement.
{"formula": "Cu2ZnSnSe4", "space_group": "I-42m", "property": "optical response and colour of a metal", "method": {"name": "r²SCAN", "program": "dft", "known_error": "In our tests on 21 metals, its reflectance near 633 nm missed the measured one by 4 percentage points in the median, but by 19 to 28 in copper, TiN and AuAl₂, and in an earlier test by 38 in VN."}, "notes": ["The spectrum is that of independent particles, without local fields or spin–orbit coupling. The free electrons' damping isn't calculated, but taken as 0.1 eV. The transitions between bands are smeared by 0.1 eV, and their lifetimes, which would smooth peaks and dips, are left out.", "A reflectance is a flat surface's at normal incidence, and the colour is that of its mirror reflection in daylight. They and ε are means over polarisations. The film is free-standing and has that mean ε, and the sunlight is AM1.5G. The sphere is far smaller than the wavelength, and a value for a range is a mean over photon energy. The dip is the lowest clear local minimum from 390 to 750 nm, and its place is only rough.", "r²SCAN puts the filled d bands of Cu too high, so any transitions from them begin too low, in a true metal by some tenths of an eV.", "The remaining notes are on the crystal's structure and ground state.", "r²SCAN puts Cu's and Ag's filled d levels too high, so such a compound's gap is typically 0.6 to 1.1 eV too narrow, and can close."], "caution": "Some of these results are doubtful; see the notes after them.", "structure": {"cell": {"a": 5.689, "c": 11.422}, "sites": [["Cu", "4d", 0, 0.5, 0.25], ["Zn", "2a", 0, 0, 0], ["Sn", "2b", 0, 0, 0.5], ["Se", "8i", 0.2411, 0.2411, 0.1342]], "relaxed_in": "r²SCAN", "starting_structure": "a calculated one from the Materials Project"}, "values": {"unscreened_plasma_energy_of_free_electrons_eV": null, "polarisation_of_plasmon_and_onset": "none, as they are those of the mean ε", "lowest_plasmon_eV": null, "interband_onset_eV": null, "reflectance_percent": {"450 nm": 25, "550 nm": 26, "633 nm": 25, "650 nm": 25}, "permittivity_at_633_nm": {"ε1": 7.0, "ε2": 3.8}, "dip_in_reflectance": {"wavelength_nm": 470, "reflectance_percent": 24}, "interband_ε2": {"0.5 eV": 3.8, "0.75 eV": 3.8, "1 eV": 4.9, "1.25 eV": 7.1, "1.5 eV": 6.4, "2 eV": 3.7, "3 eV": 3.3, "5 eV": 6.9}, "colour_CIELAB": {"L*": 58, "a*": -3, "b*": 2, "C*": 3}, "sunlight_absorbed_by_an_opaque_piece_percent": 72, "daylight_through_a_10_nm_film_percent": 61, "width_of_hyperbolic_range_eV": 0.0, "absorption_of_a_small_sphere_in_water_um2_per_um3": {"400 to 700 nm": 7.7, "700 to 1350 nm": 4.6}, "mean_interband_ε2_from_800_to_2500_nm": 5.3}, "ground_state": {"method": "r²SCAN", "program": "dft", "energy_above_hull_meV_per_atom": 9, "magnetic_order": "none"}, "notes_on_the_results": {"notes": ["In this method it is a semimetal, whose few free carriers depend on how the Fermi level is smeared. Their plasma energy comes out about 0.1 eV, which is too rough to count as a value, and the plasmon gets none either.", "Up to 8 eV, the mean ε₂ of the transitions between bands has local peaks of 7.0 at 1.3 eV, 4.9 at 2.4 eV, 11 at 4.0 eV and 9.1 at 6.4 eV. It is already over 1 at 0.3 eV, the lowest energy that is looked at, so no onset is given.", "At 633 nm, depending on the polarisation, it reflects 24% across c and 27% along c, a contrast of 4 points by the unrounded values.", "Between 0.5 and 5 eV, a small sphere of it in water absorbs with its most prominent peak at 4.56 eV, where its cross-section for each volume is 39 μm² per μm³ and ε is 0.13 + 6.3i for the polarisation that absorbs most. The sphere's plasmon needs ε₁ near −3.5 and a small ε₂.", "From 6.55 eV to 6.85 eV, ε₁ is negative for one polarisation and positive for another, and that is the widest of several such stretches. But to count as hyperbolic it has to be larger in size than ε₂ in both, and no such range is 0.05 eV wide. Within that stretch it comes nearest at 6.68 eV, where ε is −0.68 + 8.0i across c and 1.4 + 9.3i along c."]}, "run_times": {"this_property": ["r²SCAN single point with independent-particle optics (8 atoms, 392 k-points, 53 empty bands): 13 min on 4 vCPUs (AMD EPYC)."]}}